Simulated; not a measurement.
{"material": "amorphous Ta₀.₇Ti₀.₃O₂.₃₅ on 4H-SiC", "family": "amorphous insulators on GaN and silicon carbide", "design": {"channel": "4H-SiC", "host": "Ta", "guest": "Ti", "share": 0.3, "nitrogen": 0}, "what": "one periodic stack of amorphous Ta₀.₇Ti₀.₃O₂.₃₅ and 4H-SiC(0001), with two interfaces", "formula": "Ta20Ti8C120H24O78Si120", "method": "Quenched from the melt with the learned potential PET-MAD, and partly relaxed in r²SCAN with the channel's inner planes held. The barriers use this stack's line-up, HSE06 edges for the channel, and dielectric-dependent PBE0 edges for the vibrating glass. The channel is two mirrored halves, whose backs are capped with hydrogen and face each other across a gap.", "check_against_measurements": {"summary": "Barriers for holes were compared with 18 photoemission values from three groups, mostly of simple oxides on GaN. A change of insulator within one group's values was 0.63 eV off, against 1.03 eV for predicting no change, but among the metal oxides alone it was hardly better than predicting no change. Barriers for electrons failed the same check (1.6 eV off, no better than no change), and oxynitrides, the interface's own dipole and the other properties are unchecked.", "properties": {"barrier for holes": {"bar": "missed, with an error in a change of 0.63 eV, where 0.5 was allowed and predicting no change gives 1.03", "least_change_taken_as_resolved": "0.65 eV"}}, "failed": {"barrier for electrons": "an error in a change of 1.63 eV, against a bar of 0.50 and 1.60 for predicting no change"}}, "known_limit": "Against 12 measured cases on GaN and SiC, ten of this method's conduction edges were within about 0.8 eV, as often high as low. MgO's was about 3 eV too low, and that of an oxide of Al and Ti 1.5 eV too high. So a change in the barrier for electrons between insulators was no better than predicting none.", "caveats": ["By our own rule, a cell is partly crystallised if its cations' strongest Bragg peak is over half a perfect crystal's. Glassy ones have 0.15 to 0.4 of it, and some lie between.", "The hybrid's gaps of these glasses can miss those of real films by about 2 eV either way. Silica's is 9.9 eV against a measured 8.9 (Afanas'ev and Stesmans, 2000), and MgO's barriers on GaN are 2.3 eV for holes and 0.1 for electrons, against a measured 1.2 and 2.8 (Supardan and colleagues, 2019)."], "quench_ps": 13.8, "partly_crystallised": false, "strongest_bragg_peak_of_the_cations": 0.342, "barriers_ev": {"electrons": -0.327, "holes": 2.39}, "r2scan_gap_at_one_k_point_ev": 2.0, "largest_force_left_ev_angstrom": 0.111, "structure_from_learned_potential": {"lattice_angstrom": [[9.228, 5.328, 0.0], [-9.228, 5.328, 0.0], [0.0, 0.0, 45.246]], "sites_fractional": [["Si", 0.9974, 0.4984, 0.6075], ["Si", 0.1678, 0.834, 0.6059], ["Si", 0.0037, 0.9988, 0.606], ["Si", 0.1731, 0.3368, 0.6077], ["Si", 0.3342, 0.6623, 0.6074], ["Si", 0.3459, 0.1671, 0.6084], ["Si", 0.5081, 0.5026, 0.6043], ["Si", 0.669, 0.8323, 0.6056], ["Si", 0.5038, 0.9979, 0.6037], ["Si", 0.6727, 0.3334, 0.6046], ["Si", 0.837, 0.6672, 0.6054], ["Si", 0.838, 0.1643, 0.6054], ["C", 0.1675, 0.6651, 0.5935], ["C", 0.3358, 0.9991, 0.5919], ["C", 0.1741, 0.1679, 0.5945], ["C", 0.3379, 0.4999, 0.5919], ["C", 0.5009, 0.8291, 0.5921], ["C", 0.5047, 0.3331, 0.5919], ["C", 0.6726, 0.6699, 0.591], ["C", 0.8362, 0.9982, 0.5917], ["C", 0.6718, 0.1662, 0.5911], ["C", 0.8356, 0.501, 0.5913], ["C", 0.0024, 0.8331, 0.5913], ["C", 0.0036, 0.334, 0.5931], ["Si", 0.1666, 0.6661, 0.5509], ["Si", 0.3331, 0.0, 0.5503], ["Si", 0.1686, 0.1672, 0.5513], ["Si", 0.3337, 0.4999, 0.5504], ["Si", 0.4997, 0.8318, 0.5502], ["Si", 0.5001, 0.3328, 0.5502], ["Si", 0.6679, 0.6676, 0.5497], ["Si", 0.8337, 0.9994, 0.55], ["Si", 0.6679, 0.1668, 0.5497], ["Si", 0.8338, 0.5004, 0.55], ["Si", 0.0002, 0.8332, 0.55], ["Si", 0.0007, 0.3337, 0.5508], ["C", 0.1667, 0.5, 0.5362], ["C", 0.3333, 0.8333, 0.5362], ["C", 0.1667, 1.0, 0.5362], ["C", 0.3333, 0.3333, 0.5362], ["C", 0.5, 0.6667, 0.5362], ["C", 0.5, 0.1667, 0.5362], ["C", 0.6667, 0.5, 0.5362], ["C", 0.8333, 0.8333, 0.5362], ["C", 0.6667, 1.0, 0.5362], ["C", 0.8333, 0.3333, 0.5362], ["C", 0.0, 0.6667, 0.5362], ["C", 0.0, 0.1667, 0.5362], ["Si", 0.1667, 0.5, 0.4944], ["Si", 0.3333, 0.8333, 0.4944], ["Si", 0.1667, 1.0, 0.4944], ["Si", 0.3333, 0.3333, 0.4944], ["Si", 0.5, 0.6667, 0.4944], ["Si", 0.5, 0.1667, 0.4944], ["Si", 0.6667, 0.5, 0.4944], ["Si", 0.8333, 0.8333, 0.4944], ["Si", 0.6667, 1.0, 0.4944], ["Si", 0.8333, 0.3333, 0.4944], ["Si", 0.0, 0.6667, 0.4944], ["Si", 0.0, 0.1667, 0.4944], ["C", 0.1667, 0.6667, 0.4804], ["C", 0.3333, 0.0, 0.4804], ["C", 0.1667, 0.1667, 0.4804], ["C", 0.3333, 0.5, 0.4804], ["C", 0.5, 0.8333, 0.4804], ["C", 0.5, 0.3333, 0.4804], ["C", 0.6667, 0.6667, 0.4804], ["C", 0.8333, 0.0, 0.4804], ["C", 0.6667, 0.1667, 0.4804], ["C", 0.8333, 0.5, 0.4804], ["C", 0.0, 0.8333, 0.4804], ["C", 0.0, 0.3333, 0.4804], ["Si", 0.1667, 0.6667, 0.4387], ["Si", 0.3333, 0.0, 0.4387], ["Si", 0.1667, 0.1667, 0.4387], ["Si", 0.3333, 0.5, 0.4387], ["Si", 0.5, 0.8333, 0.4387], ["Si", 0.5, 0.3333, 0.4387], ["Si", 0.6667, 0.6667, 0.4387], ["Si", 0.8333, 0.0, 0.4387], ["Si", 0.6667, 0.1667, 0.4387], ["Si", 0.8333, 0.5, 0.4387], ["Si", 0.0, 0.8333, 0.4387], ["Si", 0.0, 0.3333, 0.4387], ["C", 1.0, 0.5, 0.4249], ["C", 0.1667, 0.8333, 0.4249], ["C", 0.0, 0.0, 0.4249], ["C", 0.1667, 0.3333, 0.4249], ["C", 0.3333, 0.6667, 0.4249], ["C", 0.3333, 0.1667, 0.4249], ["C", 0.5, 0.5, 0.4249], ["C", 0.6667, 0.8333, 0.4249], ["C", 0.5, 1.0, 0.4249], ["C", 0.6667, 0.3333, 0.4249], ["C", 0.8333, 0.6667, 0.4249], ["C", 0.8333, 0.1667, 0.4249], ["Si", 1.0, 0.5, 0.3831], ["Si", 0.1667, 0.8333, 0.3831], ["Si", 0.0, 0.0, 0.3831], ["Si", 0.1667, 0.3333, 0.3831], ["Si", 0.3333, 0.6667, 0.3831], ["Si", 0.3333, 0.1667, 0.3831], ["Si", 0.5, 0.5, 0.3831], ["Si", 0.6667, 0.8333, 0.3831], ["Si", 0.5, 1.0, 0.3831], ["Si", 0.6667, 0.3333, 0.3831], ["Si", 0.8333, 0.6667, 0.3831], ["Si", 0.8333, 0.1667, 0.3831], ["C", 0.1667, 0.6667, 0.3691], ["C", 0.3333, 0.0, 0.3691], ["C", 0.1667, 0.1667, 0.3691], ["C", 0.3333, 0.5, 0.3691], ["C", 0.5, 0.8333, 0.3691], ["C", 0.5, 0.3333, 0.3691], ["C", 0.6667, 0.6667, 0.3691], ["C", 0.8333, 0.0, 0.3691], ["C", 0.6667, 0.1667, 0.3691], ["C", 0.8333, 0.5, 0.3691], ["C", 0.0, 0.8333, 0.3691], ["C", 0.0, 0.3333, 0.3691], ["H", 0.1667, 0.6667, 0.3455], ["H", 0.3333, 0.0, 0.3455], ["H", 0.1667, 0.1667, 0.3455], ["H", 0.3333, 0.5, 0.3455], ["H", 0.5, 0.8333, 0.3455], ["H", 0.5, 0.3333, 0.3455], ["H", 0.6667, 0.6667, 0.3455], ["H", 0.8333, 0.0, 0.3455], ["H", 0.6667, 0.1667, 0.3455], ["H", 0.8333, 0.5, 0.3455], ["H", 0.0, 0.8333, 0.3455], ["H", 0.0, 0.3333, 0.3455], ["Si", 0.0018, 0.507, 0.0004], ["Si", 0.1712, 0.8379, 0.9999], ["Si", 0.0029, 0.0053, 0.0015], ["Si", 0.167, 0.3333, 0.0004], ["Si", 0.3334, 0.6677, 0.9998], ["Si", 0.3313, 0.1684, 1.0], ["Si", 0.4982, 0.5041, 0.999], ["Si", 0.6724, 0.8493, 0.9967], ["Si", 0.4996, 0.0076, 0.9991], ["Si", 0.6706, 0.34, 0.0004], ["Si", 0.8341, 0.6709, 0.0001], ["Si", 0.836, 0.1742, 0.0016], ["C", 0.169, 0.6707, 0.0141], ["C", 0.3344, 0.0045, 0.0144], ["C", 0.1687, 0.1702, 0.0153], ["C", 0.3326, 0.5021, 0.0142], ["C", 0.5014, 0.8387, 0.0119], ["C", 0.5007, 0.3368, 0.0129], ["C", 0.6674, 0.6753, 0.0116], ["C", 0.8354, 0.0059, 0.0143], ["C", 0.6667, 0.171, 0.014], ["C", 0.8352, 0.5053, 0.0148], ["C", 0.0019, 0.8359, 0.0135], ["C", 0.003, 0.3402, 0.0139], ["Si", 0.1671, 0.6673, 0.0556], ["Si", 0.3335, 0.0007, 0.0557], ["Si", 0.1673, 0.1674, 0.0561], ["Si", 0.3332, 0.5002, 0.0556], ["Si", 0.5006, 0.8343, 0.0547], ["Si", 0.4999, 0.3339, 0.0551], ["Si", 0.6666, 0.6688, 0.0546], ["Si", 0.8331, 0.0003, 0.0557], ["Si", 0.6661, 0.1672, 0.0556], ["Si", 0.8337, 0.5009, 0.0559], ["Si", 0.0004, 0.8335, 0.0554], ["Si", 0.0008, 0.3348, 0.0557], ["C", 0.1667, 0.5, 0.0694], ["C", 0.3333, 0.8333, 0.0694], ["C", 0.1667, 1.0, 0.0694], ["C", 0.3333, 0.3333, 0.0694], ["C", 0.5, 0.6667, 0.0694], ["C", 0.5, 0.1667, 0.0694], ["C", 0.6667, 0.5, 0.0694], ["C", 0.8333, 0.8333, 0.0694], ["C", 0.6667, 1.0, 0.0694], ["C", 0.8333, 0.3333, 0.0694], ["C", 0.0, 0.6667, 0.0694], ["C", 0.0, 0.1667, 0.0694], ["Si", 0.1667, 0.5, 0.1113], ["Si", 0.3333, 0.8333, 0.1113], ["Si", 0.1667, 1.0, 0.1113], ["Si", 0.3333, 0.3333, 0.1113], ["Si", 0.5, 0.6667, 0.1113], ["Si", 0.5, 0.1667, 0.1113], ["Si", 0.6667, 0.5, 0.1113], ["Si", 0.8333, 0.8333, 0.1113], ["Si", 0.6667, 1.0, 0.1113], ["Si", 0.8333, 0.3333, 0.1113], ["Si", 0.0, 0.6667, 0.1113], ["Si", 0.0, 0.1667, 0.1113], ["C", 0.1667, 0.6667, 0.1252], ["C", 0.3333, 0.0, 0.1252], ["C", 0.1667, 0.1667, 0.1252], ["C", 0.3333, 0.5, 0.1252], ["C", 0.5, 0.8333, 0.1252], ["C", 0.5, 0.3333, 0.1252], ["C", 0.6667, 0.6667, 0.1252], ["C", 0.8333, 0.0, 0.1252], ["C", 0.6667, 0.1667, 0.1252], ["C", 0.8333, 0.5, 0.1252], ["C", 0.0, 0.8333, 0.1252], ["C", 0.0, 0.3333, 0.1252], ["Si", 0.1667, 0.6667, 0.167], ["Si", 0.3333, 0.0, 0.167], ["Si", 0.1667, 0.1667, 0.167], ["Si", 0.3333, 0.5, 0.167], ["Si", 0.5, 0.8333, 0.167], ["Si", 0.5, 0.3333, 0.167], ["Si", 0.6667, 0.6667, 0.167], ["Si", 0.8333, 0.0, 0.167], ["Si", 0.6667, 0.1667, 0.167], ["Si", 0.8333, 0.5, 0.167], ["Si", 0.0, 0.8333, 0.167], ["Si", 0.0, 0.3333, 0.167], ["C", 1.0, 0.5, 0.1807], ["C", 0.1667, 0.8333, 0.1807], ["C", 0.0, 0.0, 0.1807], ["C", 0.1667, 0.3333, 0.1807], ["C", 0.3333, 0.6667, 0.1807], ["C", 0.3333, 0.1667, 0.1807], ["C", 0.5, 0.5, 0.1807], ["C", 0.6667, 0.8333, 0.1807], ["C", 0.5, 1.0, 0.1807], ["C", 0.6667, 0.3333, 0.1807], ["C", 0.8333, 0.6667, 0.1807], ["C", 0.8333, 0.1667, 0.1807], ["Si", 1.0, 0.5, 0.2226], ["Si", 0.1667, 0.8333, 0.2226], ["Si", 0.0, 0.0, 0.2226], ["Si", 0.1667, 0.3333, 0.2226], ["Si", 0.3333, 0.6667, 0.2226], ["Si", 0.3333, 0.1667, 0.2226], ["Si", 0.5, 0.5, 0.2226], ["Si", 0.6667, 0.8333, 0.2226], ["Si", 0.5, 1.0, 0.2226], ["Si", 0.6667, 0.3333, 0.2226], ["Si", 0.8333, 0.6667, 0.2226], ["Si", 0.8333, 0.1667, 0.2226], ["C", 0.1667, 0.6667, 0.2365], ["C", 0.3333, 0.0, 0.2365], ["C", 0.1667, 0.1667, 0.2365], ["C", 0.3333, 0.5, 0.2365], ["C", 0.5, 0.8333, 0.2365], ["C", 0.5, 0.3333, 0.2365], ["C", 0.6667, 0.6667, 0.2365], ["C", 0.8333, 0.0, 0.2365], ["C", 0.6667, 0.1667, 0.2365], ["C", 0.8333, 0.5, 0.2365], ["C", 0.0, 0.8333, 0.2365], ["C", 0.0, 0.3333, 0.2365], ["H", 0.1667, 0.6667, 0.2602], ["H", 0.3333, 0.0, 0.2602], ["H", 0.1667, 0.1667, 0.2602], ["H", 0.3333, 0.5, 0.2602], ["H", 0.5, 0.8333, 0.2602], ["H", 0.5, 0.3333, 0.2602], ["H", 0.6667, 0.6667, 0.2602], ["H", 0.8333, 0.0, 0.2602], ["H", 0.6667, 0.1667, 0.2602], ["H", 0.8333, 0.5, 0.2602], ["H", 0.0, 0.8333, 0.2602], ["H", 0.0, 0.3333, 0.2602], ["O", 0.0134, 0.017, 0.9662], ["O", 0.9479, 0.1023, 0.9175], ["Ta", 0.2074, 0.1636, 0.7832], ["O", 0.7049, 0.5427, 0.6905], ["O", 0.329, 0.6058, 0.8165], ["O", 0.9938, 0.4162, 0.8146], ["O", 0.4933, 0.0244, 0.963], ["O", 0.8782, 0.708, 0.858], ["Ti", 0.8304, 0.5149, 0.9431], ["O", 0.2064, 0.5731, 0.7032], ["O", 0.3282, 0.6459, 0.6434], ["O", 0.1347, 0.9247, 0.8447], ["O", 0.3876, 0.0249, 0.6972], ["O", 0.1199, 0.9909, 0.6975], ["O", 0.4804, 0.1597, 0.9082], ["O", 0.8397, 0.6676, 0.6423], ["O", 0.9855, 0.6701, 0.6916], ["O", 0.1814, 0.0206, 0.9175], ["O", 0.1029, 0.2142, 0.7567], ["O", 0.1473, 0.5772, 0.7651], ["O", 0.3207, 0.651, 0.9635], ["O", 0.2595, 0.8204, 0.8041], ["O", 0.6943, 0.363, 0.9645], ["Ti", 0.3198, 0.9725, 0.7337], ["Ta", 0.9581, 0.6025, 0.8743], ["O", 0.9314, 0.1028, 0.702], ["O", 0.5939, 0.2715, 0.8476], ["O", 0.6489, 0.0411, 0.6862], ["O", 0.0079, 0.643, 0.9145], ["O", 0.7985, 0.7085, 0.7514], ["Ti", 0.2736, 0.5017, 0.6726], ["O", 0.2247, 0.3161, 0.6981], ["O", 0.6565, 0.2907, 0.6923], ["Ta", 0.7674, 0.06, 0.9323], ["O", 0.5863, 0.4107, 0.7742], ["O", 0.3878, 0.1683, 0.6439], ["O", 0.2004, 0.542, 0.9156], ["O", 0.8395, 0.1426, 0.6416], ["O", 0.9951, 0.984, 0.642], ["Ta", 0.8014, 0.3093, 0.827], ["O", 0.1507, 0.8422, 0.6419], ["O", 0.9287, 0.4188, 0.7012], ["O", 0.7026, 0.1945, 0.7929], ["O", 0.7296, 0.469, 0.9066], ["O", 0.3083, 0.8405, 0.9158], ["Ta", 0.5407, 0.6852, 0.817], ["O", 0.7513, 0.2188, 0.9137], ["Ti", 0.3039, 0.9615, 0.8304], ["O", 0.8348, 0.8339, 0.683], ["O", 0.4663, 0.9802, 0.756], ["O", 0.1082, 0.6463, 0.8492], ["O", 0.6705, 0.8305, 0.643], ["O", 0.6818, 0.3266, 0.6408], ["Ta", 0.7839, 0.0038, 0.6723], ["O", 0.8333, 0.6598, 0.9636], ["O", 0.8578, 0.4014, 0.8672], ["O", 0.9695, 0.4911, 0.6431], ["O", 0.5387, 0.5228, 0.6395], ["Ta", 0.3469, 0.0142, 0.934], ["O", 0.1669, 0.3165, 0.9645], ["O", 0.9688, 0.6985, 0.7971], ["O", 0.5439, 0.5178, 0.8299], ["O", 0.3715, 0.1297, 0.8068], ["O", 0.7564, 0.1291, 0.8484], ["Ta", 0.6375, 0.6505, 0.6722], ["O", 0.1922, 0.8396, 0.9641], ["Ta", 0.3581, 0.5098, 0.9319], ["O", 0.183, 0.3554, 0.6433], ["O", 0.5151, 0.004, 0.6392], ["Ta", 0.5982, 0.9479, 0.86], ["Ta", 0.0128, 0.8427, 0.6695], ["O", 0.634, 0.9494, 0.9003], ["Ti", 0.7922, 0.5533, 0.7731], ["O", 0.2753, 0.3178, 0.9148], ["Ta", 0.5266, 0.3476, 0.813], ["Ta", 0.1146, 0.1525, 0.7165], ["Ti", 0.6181, 0.0134, 0.7787], ["Ta", 0.1643, 0.6116, 0.8056], ["O", 0.8856, 0.5018, 0.7504], ["O", 0.5714, 0.9014, 0.812], ["O", 0.4804, 0.5017, 0.9637], ["Ti", 0.184, 0.6718, 0.936], ["O", 0.6906, 0.8957, 0.961], ["O", 0.7604, 0.7847, 0.8116], ["O", 0.429, 0.9562, 0.8581], ["O", 0.6246, 0.7855, 0.7076], ["O", 0.0009, 0.5246, 0.9638], ["Ta", 0.9478, 0.8229, 0.8216], ["Ta", 0.8247, 0.4622, 0.6742], ["O", 0.0471, 0.015, 0.8023], ["O", 0.4478, 0.5564, 0.6876], ["Ta", 0.6794, 0.7866, 0.7459], ["O", 0.3267, 0.332, 0.8029], ["O", 0.7491, 0.9768, 0.7591], ["Ti", 0.657, 0.287, 0.8915], ["O", 0.5298, 0.6846, 0.7726], ["O", 0.4963, 0.6198, 0.9084], ["O", 0.7557, 0.4555, 0.8128], ["O", 0.8349, 0.1829, 0.9659], ["Ta", 0.0682, 0.5894, 0.7248], ["O", 0.2629, 0.1075, 0.747], ["Ta", 0.1346, 0.1514, 0.9354], ["O", 0.1696, 0.7955, 0.734], ["O", 0.5745, 0.7618, 0.8556], ["O", 0.313, 0.151, 0.9636], ["Ta", 0.5252, 0.1377, 0.6686]]}, "structure_after_r2scan": {"lattice_angstrom": [[9.228, 5.328, 0.0], [-9.228, 5.328, 0.0], [0.0, 0.0, 45.246]], "sites_fractional": [["Si", 0.9934, 0.4955, 0.6073], ["Si", 0.164, 0.8318, 0.606], ["Si", 0.9994, 0.9956, 0.6059], ["Si", 0.1692, 0.3341, 0.6073], ["Si", 0.3307, 0.66, 0.6073], ["Si", 0.3414, 0.1649, 0.608], ["Si", 0.5042, 0.5003, 0.6039], ["Si", 0.6651, 0.8296, 0.6051], ["Si", 0.5002, 0.996, 0.6035], ["Si", 0.6688, 0.3305, 0.6041], ["Si", 0.8333, 0.6644, 0.6049], ["Si", 0.8343, 0.1615, 0.6052], ["C", 0.1644, 0.6632, 0.5938], ["C", 0.3324, 0.9969, 0.5919], ["C", 0.1701, 0.1652, 0.5946], ["C", 0.3344, 0.4977, 0.5918], ["C", 0.4975, 0.8273, 0.5921], ["C", 0.5013, 0.3311, 0.5918], ["C", 0.6692, 0.6674, 0.5908], ["C", 0.8331, 0.996, 0.5916], ["C", 0.6687, 0.1638, 0.591], ["C", 0.8324, 0.4985, 0.5912], ["C", 0.9994, 0.831, 0.5912], ["C", 0.0002, 0.3316, 0.593], ["Si", 0.166, 0.6658, 0.5509], ["Si", 0.3324, 0.9995, 0.5502], ["Si", 0.1678, 0.1665, 0.5512], ["Si", 0.3331, 0.4996, 0.5503], ["Si", 0.4991, 0.8314, 0.5501], ["Si", 0.4996, 0.3325, 0.5501], ["Si", 0.6675, 0.6673, 0.5496], ["Si", 0.8331, 0.999, 0.55], ["Si", 0.6675, 0.1664, 0.5497], ["Si", 0.8333, 0.4999, 0.5498], ["Si", 0.9997, 0.8329, 0.5499], ["Si", 0.0, 0.3332, 0.5507], ["C", 0.1667, 0.5, 0.5362], ["C", 0.3333, 0.8333, 0.5362], ["C", 0.1667, 1.0, 0.5362], ["C", 0.3333, 0.3333, 0.5362], ["C", 0.5, 0.6667, 0.5362], ["C", 0.5, 0.1667, 0.5362], ["C", 0.6667, 0.5, 0.5362], ["C", 0.8333, 0.8333, 0.5362], ["C", 0.6667, 1.0, 0.5362], ["C", 0.8333, 0.3333, 0.5362], ["C", 0.0, 0.6667, 0.5362], ["C", 0.0, 0.1667, 0.5362], ["Si", 0.1667, 0.5, 0.4944], ["Si", 0.3333, 0.8333, 0.4944], ["Si", 0.1667, 1.0, 0.4944], ["Si", 0.3333, 0.3333, 0.4944], ["Si", 0.5, 0.6667, 0.4944], ["Si", 0.5, 0.1667, 0.4944], ["Si", 0.6667, 0.5, 0.4944], ["Si", 0.8333, 0.8333, 0.4944], ["Si", 0.6667, 1.0, 0.4944], ["Si", 0.8333, 0.3333, 0.4944], ["Si", 0.0, 0.6667, 0.4944], ["Si", 0.0, 0.1667, 0.4944], ["C", 0.1667, 0.6667, 0.4804], ["C", 0.3333, 0.0, 0.4804], ["C", 0.1667, 0.1667, 0.4804], ["C", 0.3333, 0.5, 0.4804], ["C", 0.5, 0.8333, 0.4804], ["C", 0.5, 0.3333, 0.4804], ["C", 0.6667, 0.6667, 0.4804], ["C", 0.8333, 0.0, 0.4804], ["C", 0.6667, 0.1667, 0.4804], ["C", 0.8333, 0.5, 0.4804], ["C", 0.0, 0.8333, 0.4804], ["C", 0.0, 0.3333, 0.4804], ["Si", 0.1667, 0.6667, 0.4387], ["Si", 0.3333, 0.0, 0.4387], ["Si", 0.1667, 0.1667, 0.4387], ["Si", 0.3333, 0.5, 0.4387], ["Si", 0.5, 0.8333, 0.4387], ["Si", 0.5, 0.3333, 0.4387], ["Si", 0.6667, 0.6667, 0.4387], ["Si", 0.8333, 0.0, 0.4387], ["Si", 0.6667, 0.1667, 0.4387], ["Si", 0.8333, 0.5, 0.4387], ["Si", 0.0, 0.8333, 0.4387], ["Si", 0.0, 0.3333, 0.4387], ["C", 1.0, 0.5, 0.4249], ["C", 0.1667, 0.8333, 0.4249], ["C", 0.0, 0.0, 0.4249], ["C", 0.1667, 0.3333, 0.4249], ["C", 0.3333, 0.6667, 0.4249], ["C", 0.3333, 0.1667, 0.4249], ["C", 0.5, 0.5, 0.4249], ["C", 0.6667, 0.8333, 0.4249], ["C", 0.5, 1.0, 0.4249], ["C", 0.6667, 0.3333, 0.4249], ["C", 0.8333, 0.6667, 0.4249], ["C", 0.8333, 0.1667, 0.4249], ["Si", 1.0, 0.5, 0.3831], ["Si", 0.1667, 0.8333, 0.3831], ["Si", 0.0, 0.0, 0.3831], ["Si", 0.1667, 0.3333, 0.3831], ["Si", 0.3333, 0.6667, 0.3831], ["Si", 0.3333, 0.1667, 0.3831], ["Si", 0.5, 0.5, 0.3831], ["Si", 0.6667, 0.8333, 0.3831], ["Si", 0.5, 1.0, 0.3831], ["Si", 0.6667, 0.3333, 0.3831], ["Si", 0.8333, 0.6667, 0.3831], ["Si", 0.8333, 0.1667, 0.3831], ["C", 0.1667, 0.6667, 0.3691], ["C", 0.3333, 0.0, 0.3691], ["C", 0.1667, 0.1667, 0.3691], ["C", 0.3333, 0.5, 0.3691], ["C", 0.5, 0.8333, 0.3691], ["C", 0.5, 0.3333, 0.3691], ["C", 0.6667, 0.6667, 0.3691], ["C", 0.8333, 0.0, 0.3691], ["C", 0.6667, 0.1667, 0.3691], ["C", 0.8333, 0.5, 0.3691], ["C", 0.0, 0.8333, 0.3691], ["C", 0.0, 0.3333, 0.3691], ["H", 0.1667, 0.6667, 0.3455], ["H", 0.3333, 0.0, 0.3455], ["H", 0.1667, 0.1667, 0.3455], ["H", 0.3333, 0.5, 0.3455], ["H", 0.5, 0.8333, 0.3455], ["H", 0.5, 0.3333, 0.3455], ["H", 0.6667, 0.6667, 0.3455], ["H", 0.8333, 0.0, 0.3455], ["H", 0.6667, 0.1667, 0.3455], ["H", 0.8333, 0.5, 0.3455], ["H", 0.0, 0.8333, 0.3455], ["H", 0.0, 0.3333, 0.3455], ["Si", 0.9998, 0.5043, 0.0006], ["Si", 0.1687, 0.8351, 0.0002], ["Si", 0.0004, 0.0025, 0.0018], ["Si", 0.1649, 0.3304, 0.0003], ["Si", 0.3311, 0.6645, 0.9998], ["Si", 0.3286, 0.1654, 0.0001], ["Si", 0.4957, 0.5009, 0.999], ["Si", 0.6696, 0.8446, 0.9973], ["Si", 0.4974, 0.0047, 0.9992], ["Si", 0.6684, 0.3374, 0.0003], ["Si", 0.832, 0.6689, 0.0003], ["Si", 0.8333, 0.1708, 0.0011], ["C", 0.1672, 0.6682, 0.014], ["C", 0.3325, 0.0021, 0.0143], ["C", 0.1666, 0.1677, 0.0152], ["C", 0.3309, 0.4996, 0.0141], ["C", 0.499, 0.836, 0.0118], ["C", 0.4988, 0.3344, 0.0126], ["C", 0.6651, 0.672, 0.0117], ["C", 0.8332, 0.0034, 0.0142], ["C", 0.6652, 0.1688, 0.0137], ["C", 0.8333, 0.5032, 0.0147], ["C", 0.0, 0.8338, 0.0136], ["C", 0.0006, 0.3371, 0.0135], ["Si", 0.1667, 0.6667, 0.0557], ["Si", 0.3332, 0.0003, 0.0557], ["Si", 0.167, 0.167, 0.0561], ["Si", 0.3327, 0.4996, 0.0555], ["Si", 0.5, 0.8337, 0.0547], ["Si", 0.4995, 0.3332, 0.0551], ["Si", 0.6662, 0.6681, 0.0547], ["Si", 0.8327, 0.0001, 0.0557], ["Si", 0.6659, 0.1668, 0.0555], ["Si", 0.8334, 0.5005, 0.0559], ["Si", 0.0001, 0.833, 0.0556], ["Si", 0.0004, 0.3342, 0.0556], ["C", 0.1667, 0.5, 0.0694], ["C", 0.3333, 0.8333, 0.0694], ["C", 0.1667, 1.0, 0.0694], ["C", 0.3333, 0.3333, 0.0694], ["C", 0.5, 0.6667, 0.0694], ["C", 0.5, 0.1667, 0.0694], ["C", 0.6667, 0.5, 0.0694], ["C", 0.8333, 0.8333, 0.0694], ["C", 0.6667, 1.0, 0.0694], ["C", 0.8333, 0.3333, 0.0694], ["C", 0.0, 0.6667, 0.0694], ["C", 0.0, 0.1667, 0.0694], ["Si", 0.1667, 0.5, 0.1113], ["Si", 0.3333, 0.8333, 0.1113], ["Si", 0.1667, 1.0, 0.1113], ["Si", 0.3333, 0.3333, 0.1113], ["Si", 0.5, 0.6667, 0.1113], ["Si", 0.5, 0.1667, 0.1113], ["Si", 0.6667, 0.5, 0.1113], ["Si", 0.8333, 0.8333, 0.1113], ["Si", 0.6667, 1.0, 0.1113], ["Si", 0.8333, 0.3333, 0.1113], ["Si", 0.0, 0.6667, 0.1113], ["Si", 0.0, 0.1667, 0.1113], ["C", 0.1667, 0.6667, 0.1252], ["C", 0.3333, 0.0, 0.1252], ["C", 0.1667, 0.1667, 0.1252], ["C", 0.3333, 0.5, 0.1252], ["C", 0.5, 0.8333, 0.1252], ["C", 0.5, 0.3333, 0.1252], ["C", 0.6667, 0.6667, 0.1252], ["C", 0.8333, 0.0, 0.1252], ["C", 0.6667, 0.1667, 0.1252], ["C", 0.8333, 0.5, 0.1252], ["C", 0.0, 0.8333, 0.1252], ["C", 0.0, 0.3333, 0.1252], ["Si", 0.1667, 0.6667, 0.167], ["Si", 0.3333, 0.0, 0.167], ["Si", 0.1667, 0.1667, 0.167], ["Si", 0.3333, 0.5, 0.167], ["Si", 0.5, 0.8333, 0.167], ["Si", 0.5, 0.3333, 0.167], ["Si", 0.6667, 0.6667, 0.167], ["Si", 0.8333, 0.0, 0.167], ["Si", 0.6667, 0.1667, 0.167], ["Si", 0.8333, 0.5, 0.167], ["Si", 0.0, 0.8333, 0.167], ["Si", 0.0, 0.3333, 0.167], ["C", 1.0, 0.5, 0.1807], ["C", 0.1667, 0.8333, 0.1807], ["C", 0.0, 0.0, 0.1807], ["C", 0.1667, 0.3333, 0.1807], ["C", 0.3333, 0.6667, 0.1807], ["C", 0.3333, 0.1667, 0.1807], ["C", 0.5, 0.5, 0.1807], ["C", 0.6667, 0.8333, 0.1807], ["C", 0.5, 1.0, 0.1807], ["C", 0.6667, 0.3333, 0.1807], ["C", 0.8333, 0.6667, 0.1807], ["C", 0.8333, 0.1667, 0.1807], ["Si", 1.0, 0.5, 0.2226], ["Si", 0.1667, 0.8333, 0.2226], ["Si", 0.0, 0.0, 0.2226], ["Si", 0.1667, 0.3333, 0.2226], ["Si", 0.3333, 0.6667, 0.2226], ["Si", 0.3333, 0.1667, 0.2226], ["Si", 0.5, 0.5, 0.2226], ["Si", 0.6667, 0.8333, 0.2226], ["Si", 0.5, 1.0, 0.2226], ["Si", 0.6667, 0.3333, 0.2226], ["Si", 0.8333, 0.6667, 0.2226], ["Si", 0.8333, 0.1667, 0.2226], ["C", 0.1667, 0.6667, 0.2365], ["C", 0.3333, 0.0, 0.2365], ["C", 0.1667, 0.1667, 0.2365], ["C", 0.3333, 0.5, 0.2365], ["C", 0.5, 0.8333, 0.2365], ["C", 0.5, 0.3333, 0.2365], ["C", 0.6667, 0.6667, 0.2365], ["C", 0.8333, 0.0, 0.2365], ["C", 0.6667, 0.1667, 0.2365], ["C", 0.8333, 0.5, 0.2365], ["C", 0.0, 0.8333, 0.2365], ["C", 0.0, 0.3333, 0.2365], ["H", 0.1667, 0.6667, 0.2602], ["H", 0.3333, 0.0, 0.2602], ["H", 0.1667, 0.1667, 0.2602], ["H", 0.3333, 0.5, 0.2602], ["H", 0.5, 0.8333, 0.2602], ["H", 0.5, 0.3333, 0.2602], ["H", 0.6667, 0.6667, 0.2602], ["H", 0.8333, 0.0, 0.2602], ["H", 0.6667, 0.1667, 0.2602], ["H", 0.8333, 0.5, 0.2602], ["H", 0.0, 0.8333, 0.2602], ["H", 0.0, 0.3333, 0.2602], ["O", 0.0077, 0.0111, 0.9662], ["O", 0.9387, 0.0908, 0.9172], ["Ta", 0.1788, 0.1423, 0.784], ["O", 0.6931, 0.5347, 0.6893], ["O", 0.2977, 0.5792, 0.8163], ["O", 0.9644, 0.3892, 0.8134], ["O", 0.4892, 0.019, 0.9629], ["O", 0.8486, 0.6845, 0.858], ["Ti", 0.8287, 0.5131, 0.9437], ["O", 0.1936, 0.5663, 0.7031], ["O", 0.324, 0.6418, 0.6434], ["O", 0.1045, 0.9001, 0.8443], ["O", 0.3748, 0.0156, 0.6968], ["O", 0.1069, 0.9802, 0.6978], ["O", 0.4701, 0.1515, 0.9088], ["O", 0.8344, 0.6635, 0.6419], ["O", 0.972, 0.6594, 0.6911], ["O", 0.1733, 0.0121, 0.9176], ["O", 0.0827, 0.2002, 0.7572], ["O", 0.1193, 0.5571, 0.7651], ["O", 0.3158, 0.6448, 0.9633], ["O", 0.2272, 0.7951, 0.8043], ["O", 0.6921, 0.3587, 0.9642], ["Ti", 0.2982, 0.9596, 0.7328], ["Ta", 0.9279, 0.5805, 0.8753], ["O", 0.9192, 0.0927, 0.7022], ["O", 0.5691, 0.2521, 0.8476], ["O", 0.6396, 0.0334, 0.6858], ["O", 0.0025, 0.6346, 0.9139], ["O", 0.7643, 0.6837, 0.7517], ["Ti", 0.263, 0.4953, 0.6721], ["O", 0.2099, 0.3065, 0.6986], ["O", 0.6448, 0.2835, 0.692], ["Ta", 0.7584, 0.0463, 0.9327], ["O", 0.5552, 0.3804, 0.7742], ["O", 0.3796, 0.1649, 0.6438], ["O", 0.1937, 0.5326, 0.9158], ["O", 0.8332, 0.1382, 0.6416], ["O", 0.9853, 0.9768, 0.642], ["Ta", 0.773, 0.2853, 0.8266], ["O", 0.1436, 0.8385, 0.6422], ["O", 0.9155, 0.4075, 0.7005], ["O", 0.6732, 0.1716, 0.7923], ["O", 0.7322, 0.4647, 0.9059], ["O", 0.3034, 0.8333, 0.9162], ["Ta", 0.5102, 0.6653, 0.8167], ["O", 0.7395, 0.2056, 0.9136], ["Ti", 0.2741, 0.9378, 0.8305], ["O", 0.822, 0.826, 0.6831], ["O", 0.4392, 0.9602, 0.7554], ["O", 0.0729, 0.6186, 0.8485], ["O", 0.6635, 0.8248, 0.6425], ["O", 0.675, 0.3218, 0.6405], ["Ta", 0.7755, 0.9982, 0.6717], ["O", 0.8308, 0.6581, 0.9636], ["O", 0.835, 0.3789, 0.8663], ["O", 0.9627, 0.4858, 0.6429], ["O", 0.5307, 0.5196, 0.6392], ["Ta", 0.3372, 0.0045, 0.9349], ["O", 0.1638, 0.312, 0.9642], ["O", 0.9334, 0.6752, 0.7965], ["O", 0.52, 0.5, 0.8285], ["O", 0.344, 0.1048, 0.8066], ["O", 0.7239, 0.1037, 0.8477], ["Ta", 0.625, 0.6439, 0.6721], ["O", 0.1872, 0.8349, 0.9641], ["Ta", 0.3517, 0.5009, 0.9322], ["O", 0.1764, 0.3508, 0.6431], ["O", 0.5088, 0.0005, 0.6391], ["Ta", 0.5664, 0.9252, 0.861], ["Ta", 0.0017, 0.8344, 0.6692], ["O", 0.6207, 0.9384, 0.9005], ["Ti", 0.7607, 0.5269, 0.7723], ["O", 0.2684, 0.3094, 0.9145], ["Ta", 0.4983, 0.3239, 0.8135], ["Ta", 0.1016, 0.1432, 0.7171], ["Ti", 0.5886, 0.9906, 0.7788], ["Ta", 0.1337, 0.5864, 0.806], ["O", 0.8597, 0.4855, 0.7491], ["O", 0.5376, 0.879, 0.8122], ["O", 0.4772, 0.4963, 0.9636], ["Ti", 0.1778, 0.6632, 0.936], ["O", 0.6862, 0.8858, 0.9611], ["O", 0.7298, 0.7675, 0.8119], ["O", 0.3979, 0.9341, 0.8589], ["O", 0.6049, 0.7713, 0.707], ["O", 0.9977, 0.521, 0.9637], ["Ta", 0.9154, 0.799, 0.8216], ["Ta", 0.8143, 0.4551, 0.6734], ["O", 0.0162, 0.9899, 0.8016], ["O", 0.4337, 0.5414, 0.6876], ["Ta", 0.6505, 0.7669, 0.7458], ["O", 0.2972, 0.3059, 0.8052], ["O", 0.7215, 0.9562, 0.7594], ["Ti", 0.646, 0.2739, 0.8926], ["O", 0.4977, 0.6674, 0.7721], ["O", 0.4887, 0.6099, 0.9083], ["O", 0.7279, 0.4307, 0.8122], ["O", 0.8309, 0.1753, 0.9651], ["Ta", 0.0516, 0.5754, 0.7246], ["O", 0.2404, 0.0911, 0.7478], ["Ta", 0.1272, 0.1433, 0.9355], ["O", 0.1502, 0.7816, 0.7337], ["O", 0.5374, 0.7377, 0.8556], ["O", 0.3067, 0.1448, 0.9636], ["Ta", 0.5133, 0.1312, 0.6684]]}, "definitions": "The barrier for holes is the channel's valence edge less the insulator's, and that for electrons is the insulator's conduction edge less the channel's. By our own rule, the glass's valence edge passes over one filled level for every 20 anions, which in oxides usually puts it 0.2 to 0.7 eV under the highest, and with nitrogen can put it further. Its conduction edge passes over up to as many empty levels that are spread over fewer than ten atoms.", "run_times": ["r²SCAN and HSE06 on the channel's crystal (8 atoms): 8 s on 16 vCPUs (Intel Xeon).", "melt, quench and vibrations of the glass with PET-MAD, 6 runs (97 atoms): 1,392 to 2,177 s each on 4 vCPUs (AMD EPYC).", "r²SCAN relaxation of the glass in the DFT code, 6 runs (97 atoms): 193 to 1,051 s each on 16 vCPUs (AMD EPYC, Intel Xeon).", "levels of the glass in the DFT code, once with HSE06 and twice with dielectric-dependent PBE0, 6 runs (97 atoms): 262 to 552 s each on 16 vCPUs (AMD EPYC, Intel Xeon).", "melt and quench of the insulator on the channel with PET-MAD, 10 runs (274 atoms): 732 to 4,322 s each on 16 vCPUs (AMD EPYC, Intel Xeon).", "r²SCAN relaxation of the stack in the DFT code, 10 runs (370 atoms): 212 to 464 s each on 16 vCPUs (AMD EPYC)."]}